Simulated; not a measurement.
{"formula": "Ag3CuPd3O8", "space_group": "C2/m", "property": "magnetic moments under pressure", "method": {"name": "r²SCAN, from cells of slightly less and more volume with the shape and atoms relaxed, at 0 K", "program": "dft", "known_error": "In our tests of r²SCAN on three strongly magnetic metals, the net moment's fall with pressure was within 12% of the measured one in two of them, but three times too small in YFe₂, and in 29 crystals whose d ln m/d ln V was 1 or more, another meta-GGA found no magnetic order in half, and typically differed by a factor of two in the rest."}, "notes": ["The remaining notes are on the crystal's structure and ground state.", "r²SCAN binds monovalent Cu in oxides too weakly against divalent Cu and the metal, by about 0.1 eV for each Cu atom in our test against measurement. So it makes Cu₂O unstable against CuO and Cu, though the real one is stable.", "Without a U, r²SCAN can turn an insulating oxide or halide with moments into a metal.", "r²SCAN can give a metal moments that are too large, or that the real one lacks, and can choose the wrong order."], "caution": "Some of these results are doubtful; see the notes after them.", "structure": {"cell": {"a": 10.481, "b": 6.288, "c": 7.058, "beta": 117.8}, "sites": [["Ag", "2a", 0, 0, 0], ["Ag", "4e", 0.25, 0.25, 0], ["Cu", "2d", 0, 0.5, 0.5], ["Pd", "2c", 0, 0, 0.5], ["Pd", "4f", 0.25, 0.25, 0.5], ["O", "4i", 0.1112, 0, 0.331], ["O", "4i", 0.3811, 0, 0.6409], ["O", "8j", 0.137, 0.2341, 0.6679]], "relaxed_in": "r²SCAN", "starting_structure": "a calculated one from the Alexandria database"}, "values": {"log_moment_slope_with_log_volume": null, "hydrostatic_bulk_modulus_GPa": 109}, "ground_state": {"method": "r²SCAN", "program": "dft", "energy_above_hull_meV_per_atom": 62, "magnetic_order": "ferromagnetic", "kind_of_order_is_decided_in_this_method": false}, "notes_on_the_results": {"notes": ["With 2% less and more volume (steps of 0.02 in ln V), and the shape and atoms relaxed, in the same magnetic order, the pressure changes by +2.23 and −2.11 GPa, which is a bulk modulus of 109 GPa. Each 1% of volume changes a by 0.34%, b by 0.49% and c by 0.28%, and the angles too.", "The integral of the spin density's size, which is 0.13 μB per atom, changes by −4.30% when squeezed and by +1.24% when stretched. Those make no single slope, as where the spin state changes. The squeezed side alone gives a d ln m/d ln V of 2.15 and the stretched side 0.62, and neither counts as a result.", "Its elastic constants didn't settle whether the structure is mechanically stable, and these results are for it with its symmetry kept.", "The remaining notes are on the crystal's structure and ground state.", "The magnetic order is undecided, since the lowest states are too close to rank with confidence."]}, "run_times": {"this_property": ["r²SCAN relaxation in a fixed cell, 9 runs (15 atoms, 448 k-points, spin-polarised): from 38 s (3 steps) to 90 s (5 steps) on 16 vCPUs (AMD EPYC), summing to 9.8 min."]}}